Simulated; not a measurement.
{"formula": "Ni3Sn4", "space_group": "C2/m", "property": "dilute substitutional solute", "of": {"solute": "Y"}, "method": {"name": "r²SCAN supercell, relaxed in a fixed cell and corrected for its strain", "program": "dft", "known_error": "In pure non-magnetic metals, plain r²SCAN missed 22 measured heats of solution by 0.13 eV on average and up to 0.5, 32 changes of volume by 0.6 Å³ and up to 3.8, with transition metals' the worst, and 18 bindings with a vacancy by 0.07 eV and up to 0.2, and all three heats at saturation were 0.3 to 0.7 eV too high; no compound was checked."}, "notes": ["One atom of Y took the place of one of Sn or Ni in a supercell of 56 atoms that repeats every 9.6 Å, and the atoms were relaxed in the fixed cell. Each of four unlike sites was calculated.", "No site between the atoms was calculated. Each relaxation kept its starting symmetry, so a lower form with less would have been missed. Zero-point motion and the entropy of vibrations are left out.", "An element's sites are numbered in the order in which the structure lists them.", "The values leave out spin–orbit coupling.", "The remaining notes are on the crystal's structure and ground state.", "r²SCAN puts grey tin, the reference for Sn, about 0.1 eV per atom too far below white tin, the metal (against the real difference in Mehl et al., arXiv:2010.07168). So a metal's formation energy can be about 0.1 eV too high for each Sn atom, as our fit to measured intermetallics also finds, with a wide scatter. That changes its energy above the hull only where elemental Sn is a competing phase."], "structure": {"cell": {"a": 12.181, "b": 4.06, "c": 5.2, "beta": 105.09}, "sites": [["Ni", "2a", 0, 0, 0], ["Ni", "4i", 0.2154, 0, 0.3362], ["Sn", "4i", 0.1722, 0, 0.8126], ["Sn", "4i", 0.4274, 0, 0.6864]], "relaxed_in": "r²SCAN", "starting_structure": "a measured one from the Crystallography Open Database"}, "values": {"replaces": "Sn", "site": ["Sn", "4i", 0.1722, 0, 0.8126], "heat_of_solution_from_its_element_eV": -1.05, "chemical_potential_of_the_replaced_atom_for_that_heat_from_its_element_eV": 0.0, "heat_of_solution_at_saturation_eV": 0.94, "change_of_volume_Å3_per_solute_atom": 6.2}, "ground_state": {"method": "r²SCAN", "program": "dft", "energy_above_hull_meV_per_atom": 7, "magnetic_order": "none"}, "notes_on_the_results": {"notes": ["Its heat of solution on Sn1 is −1.05 eV, counted from hcp Y (space group P6_3/mmc, ferromagnetic in r²SCAN, unlike the real metal; the moments lower it by about 40 meV per atom), so dissolving it gives off heat. That is for the growth of the host that favours the solute most, with a chemical potential, counted from the element at 0 K, of 0.00 eV for Sn, in equilibrium with solid NiSn. It would be −0.83 eV on Sn2, 1.02 eV on Ni2 and 1.23 eV on Ni1, in the growth that favours each. At saturation the heat on Sn1 is 0.94 eV, with chemical potentials, counted from the elements at 0 K, of −1.99 eV for Y and 0.00 eV for Sn, in equilibrium with solid NiSn and solid Y₂NiSn₆ (structure by analogy). That heat depends on how stable solid Y₂NiSn₆ really is, for which only a predicted structure was used. The higher that is, the less dissolves.", "Relaxing moves the nearest atoms: 5 Ni by 0.04 to 0.23 Å outwards. By the cell's stress and the host's bulk modulus, each atom of Y would swell the crystal by 6.2 Å³, or 35% of a mean atom's volume. No moment was put on the solute."]}, "run_times": {"this_property": ["Choice of a supercell: 3 s on 16 vCPUs (AMD EPYC).", "r²SCAN single point, 11 runs: from 24 s (7 atoms, 1,440 k-points) to 4.2 min (56 atoms, 180 k-points) on 16 vCPUs (AMD EPYC), summing to 22 min.", "r²SCAN relaxation in a fixed cell, 8 runs (56 atoms, 18 k-points): from 38 s (4 steps) to 96 s (7 steps) on 16 vCPUs (AMD EPYC), summing to 8.6 min.", "Together these used 8.1 vCPU-hours.", "Its runs, timed or not, include those on the perfect crystal, but not any shared ones behind its elements' energies and its competing phases."]}}